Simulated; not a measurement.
{"formula": "ZrNiPdAl", "space_group": "P6_3mc", "property": "orbital make-up of the electronic states", "method": {"name": "r²SCAN, with Löwdin's projections of the states", "program": "our DFT code", "known_error": "In our tests on 61 crystals, our DFT code and VASP agreed within 0.05 eV on a centre and 1 point on a share nine times in ten, but another choice of orbitals often changes a share by 10 to 60% of itself, and typically moves a centre by 0.1 eV, or by 0.3 for an early metal's d and 0.7 for a metal's p."}, "notes": ["Our DFT code projects the states on free atoms' orbitals, made orthogonal by Löwdin's method, and our own script averages over energy, so counts and shares are approximate.", "A shell's centre is the mean energy of the middle 80% of its filled states, over all its element's atoms, and its marks are the means around their 10% and 90% points. Its count includes its share of the bonds, so a formally empty shell has one too.", "Energies are from the Fermi level, and states are counted down to −12 eV, or −17 for Zr 4d and Al 3p. A shell may have gaps between its marks, so its centre is a mean and needn't be a level. Weight in a distant band can pull a mark far out, and the centre too.", "Densities of states are of both spins, and are converged to about 5%, except beside narrow peaks and in dips. Those at the Fermi level are averaged over about 0.1 eV, so beside a steep edge they take in its tail.", "The rest of the states lies in shells that aren't named, such as most elements' outer s, or in no orbital, as between the atoms. Most metals' empty p shells aren't projected on, so their neighbours' counts and shares take in part of that weight."], "structure": {"cell": {"a": 4.18, "c": 8.36}, "sites": [["Zr", "2b", "1/3", "2/3", 0], ["Ni", "2b", "1/3", "2/3", 0.3346], ["Pd", "2b", "1/3", "2/3", 0.6651], ["Al", "2a", 0, 0, 0.2639]], "relaxed_in": "r²SCAN", "starting_structure": "a calculated one from the Open Quantum Materials Database"}, "values": {"filled_shells": {"Zr 4d": {"electrons_per_atom": 2.9, "centre_eV": -2.36, "lower_mark_eV": -5.3, "upper_mark_eV": -0.3}, "Ni 3d": {"electrons_per_atom": 8.8, "centre_eV": -1.93, "lower_mark_eV": -3.3, "upper_mark_eV": -1.2}, "Pd 4d": {"electrons_per_atom": 9.2, "centre_eV": -3.99, "lower_mark_eV": -5.2, "upper_mark_eV": -2.1}, "Al 3p": {"electrons_per_atom": 2.4, "centre_eV": -2.9, "lower_mark_eV": -5.6, "upper_mark_eV": -0.3}}, "states_at_the_fermi_level_per_eV_per_atom": 0.7, "mean_states_per_eV_per_atom_in_ranges_from_the_fermi_level": {"−1.5 to 0 eV": 0.79, "−0.3 to 0 eV": 0.76, "0 to 0.3 eV": 0.44, "0 to 1.5 eV": 0.45}, "shares_at_the_fermi_level_percent": {"Zr 4d": 36, "Al 3p": 29, "Ni 3d": 13, "Pd 4d": 7, "the rest": 15}, "states_at_the_fermi_level_per_eV_per_atom_of_its_element": {"Zr 4d": 1.02, "Ni 3d": 0.37, "Pd 4d": 0.19, "Al 3p": 0.81}}, "ground_state": {"method": "r²SCAN", "program": "our DFT code", "energy_above_hull_meV_per_atom": 26, "magnetic_order": "none"}, "notes_on_the_results": {"notes": ["Within 1.5 eV of the Fermi level the density of states, per eV and atom and averaged over about 0.1 eV, is highest (1.72) at the lower end of that range. Within 1.5 eV of the Fermi level it is lowest (0.19) at the upper end of that range."]}, "run_times": {"this_property": ["Our DFT code, r²SCAN single point with density of states (8 atoms, 500 k-points, 2,592-point k-mesh for the density of states): 2.0 min on 4 vCPUs (Intel Xeon)."]}}